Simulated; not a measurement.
{"formula": "Ba2ZnAsN", "space_group": "P2_1/m", "property": "shifts of the vibrations at Γ with pressure", "method": {"name": "harmonic modes at Γ, from force constants by displacements in r²SCAN+rVV10, in cells with 2% less and more volume, with the shape and atoms relaxed", "program": "The DFT code, with our own scripts for the modes and their slopes", "known_error": "In our tests on 14 insulators without moments, half of 62 measured slopes, all under 10 cm⁻¹ per GPa, were met within 0.4, and nine in ten within 1.1."}, "notes": ["A Grüneisen parameter is −d ln ν/d ln V, and a slope is that times the frequency over the bulk modulus, both at zero pressure and 0 K.", "In our tests, two codes' Grüneisen parameters differed by up to 0.15 for lines above 170 cm⁻¹, and mostly by up to 0.4 for those from 90 to 150, and none under 90 was compared. For a line near 90 cm⁻¹ that pressure softens fast, they were −5.9 and −4.4.", "Polar modes are taken at their transverse frequencies.", "The cell's angles change too, so the axes' changes needn't add up to the volume's."], "caution": "The crystal's structure or ground state is in some doubt; see the notes after the results.", "structure": {"cell": {"a": 7.117, "b": 4.17, "c": 9.127, "beta": 108.38}, "sites": [["Ba", "2e", 0.1846, 0.25, 0.379], ["Ba", "2e", 0.2083, 0.25, 0.9636], ["Zn", "2e", 0.5405, 0.25, 0.7502], ["As", "2e", 0.6603, 0.25, 0.3015], ["N", "2e", 0.8237, 0.25, 0.8279]], "relaxed_in": "r²SCAN+rVV10", "starting_structure": "a calculated one from the Alexandria database"}, "values": {"highest_mode_slope_cm-1_per_GPa": 6.5, "highest_mode_gruneisen_parameter": 0.57, "least_gruneisen_parameter_of_modes_from_50_cm-1": -0.3, "modes": [{"frequency_cm-1": 56, "symmetry": "Ag", "allowed_in": "Raman", "gruneisen_parameter": 0.1, "slope_cm-1_per_GPa": 0.1, "kinetic_energy_and_motion": "Ba 68%, Zn 20%"}, {"frequency_cm-1": 63, "symmetry": "Bg", "allowed_in": "Raman", "gruneisen_parameter": 2.3, "slope_cm-1_per_GPa": 2.9, "kinetic_energy_and_motion": "Ba 80%"}, {"frequency_cm-1": 68, "symmetry": "Au", "allowed_in": "infrared", "gruneisen_parameter": 1.6, "slope_cm-1_per_GPa": 2.3, "kinetic_energy_and_motion": "Ba 98%"}, {"frequency_cm-1": 73, "symmetry": "Ag", "allowed_in": "Raman", "gruneisen_parameter": -0.3, "slope_cm-1_per_GPa": -0.5, "kinetic_energy_and_motion": "Ba 54%, As 41%"}, {"frequency_cm-1": 75, "symmetry": "Bg", "allowed_in": "Raman", "gruneisen_parameter": 1.1, "slope_cm-1_per_GPa": 1.8, "kinetic_energy_and_motion": "Ba 87%"}, {"frequency_cm-1": 77, "symmetry": "Bu", "allowed_in": "infrared", "gruneisen_parameter": 1.5, "slope_cm-1_per_GPa": 2.4, "kinetic_energy_and_motion": "Ba 95%"}, {"frequency_cm-1": 84, "symmetry": "Ag", "allowed_in": "Raman", "gruneisen_parameter": 1.4, "slope_cm-1_per_GPa": 2.5, "kinetic_energy_and_motion": "Ba 58%, As 22%, Zn 17%"}, {"frequency_cm-1": 94, "symmetry": "Au", "allowed_in": "infrared", "gruneisen_parameter": 1.7, "slope_cm-1_per_GPa": 3.4, "kinetic_energy_and_motion": "Ba 37%, As 37%, Zn 24%"}, {"frequency_cm-1": 96, "symmetry": "Bg", "allowed_in": "Raman", "gruneisen_parameter": 1.0, "slope_cm-1_per_GPa": 1.9, "kinetic_energy_and_motion": "As 43%, Ba 30%, Zn 27%"}, {"frequency_cm-1": 98, "symmetry": "Bu", "allowed_in": "infrared", "gruneisen_parameter": 2.2, "slope_cm-1_per_GPa": 4.5, "kinetic_energy_and_motion": "As 70%, Ba 28%"}, {"frequency_cm-1": 102, "symmetry": "Ag", "allowed_in": "Raman", "gruneisen_parameter": 2.5, "slope_cm-1_per_GPa": 5.3, "kinetic_energy_and_motion": "Ba 54%, As 43%"}, {"frequency_cm-1": 114, "symmetry": "Ag", "allowed_in": "Raman", "gruneisen_parameter": 1.6, "slope_cm-1_per_GPa": 3.9, "kinetic_energy_and_motion": "Ba 65%, As 26%"}, {"frequency_cm-1": 115, "symmetry": "Bu", "allowed_in": "infrared", "gruneisen_parameter": 1.9, "slope_cm-1_per_GPa": 4.4, "kinetic_energy_and_motion": "As 46%, Ba 38%"}, {"frequency_cm-1": 124, "symmetry": "Bu", "allowed_in": "infrared", "gruneisen_parameter": 0.7, "slope_cm-1_per_GPa": 1.8, "kinetic_energy_and_motion": "Ba 67%, Zn 20%"}, {"frequency_cm-1": 129, "symmetry": "Ag", "allowed_in": "Raman", "gruneisen_parameter": 0.9, "slope_cm-1_per_GPa": 2.3, "kinetic_energy_and_motion": "Ba 49%, Zn 34%, As 16%"}, {"frequency_cm-1": 141, "symmetry": "Bu", "allowed_in": "infrared", "gruneisen_parameter": 0.5, "slope_cm-1_per_GPa": 1.6, "kinetic_energy_and_motion": "Zn 55%, Ba 37%"}, {"frequency_cm-1": 144, "symmetry": "Ag", "allowed_in": "Raman", "gruneisen_parameter": 0.8, "slope_cm-1_per_GPa": 2.4, "kinetic_energy_and_motion": "Ba 47%, Zn 46%"}, {"frequency_cm-1": 186, "symmetry": "Au", "allowed_in": "infrared", "gruneisen_parameter": 1.81, "slope_cm-1_per_GPa": 7.0, "kinetic_energy_and_motion": "Zn 60%, As 36%; stretches Zn–As"}, {"frequency_cm-1": 190, "symmetry": "Bg", "allowed_in": "Raman", "gruneisen_parameter": 1.91, "slope_cm-1_per_GPa": 7.5, "kinetic_energy_and_motion": "Zn 51%, As 47%; stretches Zn–As"}, {"frequency_cm-1": 206, "symmetry": "Ag", "allowed_in": "Raman", "gruneisen_parameter": 0.83, "slope_cm-1_per_GPa": 3.6, "kinetic_energy_and_motion": "Zn 59%, As 30%; shifts ZnN groups"}, {"frequency_cm-1": 216, "symmetry": "Bu", "allowed_in": "infrared", "gruneisen_parameter": 0.83, "slope_cm-1_per_GPa": 3.7, "kinetic_energy_and_motion": "Zn 62%, As 27%; shifts ZnN groups"}, {"frequency_cm-1": 232, "symmetry": "Au", "allowed_in": "infrared", "gruneisen_parameter": 1.33, "slope_cm-1_per_GPa": 6.4, "kinetic_energy_and_motion": "N 90%; turns ZnN groups"}, {"frequency_cm-1": 236, "symmetry": "Bg", "allowed_in": "Raman", "gruneisen_parameter": 1.29, "slope_cm-1_per_GPa": 6.3, "kinetic_energy_and_motion": "N 98%; turns ZnN groups"}, {"frequency_cm-1": 280, "symmetry": "Bu", "allowed_in": "infrared", "gruneisen_parameter": 0.89, "slope_cm-1_per_GPa": 5.2, "kinetic_energy_and_motion": "N 94%; turns ZnN groups"}, {"frequency_cm-1": 281, "symmetry": "Ag", "allowed_in": "Raman", "gruneisen_parameter": 0.8, "slope_cm-1_per_GPa": 4.7, "kinetic_energy_and_motion": "N 90%; turns ZnN groups"}, {"frequency_cm-1": 543, "symmetry": "Bu", "allowed_in": "infrared", "gruneisen_parameter": 0.58, "slope_cm-1_per_GPa": 6.5, "kinetic_energy_and_motion": "N 90%; stretches Zn–N"}, {"frequency_cm-1": 552, "symmetry": "Ag", "allowed_in": "Raman", "gruneisen_parameter": 0.57, "slope_cm-1_per_GPa": 6.5, "kinetic_energy_and_motion": "N 90%; stretches Zn–N"}], "bulk_modulus_GPa": 48, "percent_change_of_axes_for_1_percent_of_volume": {"a": 0.35, "b": 0.25, "c": 0.44}}, "ground_state": {"method": "r²SCAN+rVV10", "program": "dft", "energy_above_hull_meV_per_atom": 0, "magnetic_order": "none"}, "notes_on_the_results": {"notes": ["A separate calculation of its harmonic spectrum, by frozen waves, found no imaginary mode at its own wavevectors.", "The remaining notes are on the crystal's structure and ground state.", "At its size, the gap in r²SCAN+rVV10 is typically 20 to 40% too narrow, by our tests, and can be under half the real one."]}, "run_times": {"this_property": ["r²SCAN+rVV10 relaxation in a fixed cell, 9 runs (10 atoms, 144 k-points): from 10 s (1 step) to 19 s (5 steps) on 16 vCPUs (AMD EPYC), summing to 2.3 min.", "r²SCAN+rVV10 finite-difference Γ-point phonons with their ground state, 4 runs (10 atoms): from 2.1 min (96 k-points) to 7.2 min (336 k-points) on 16 vCPUs (Intel Xeon), summing to 22 min.", "Together these used 6.4 vCPU-hours."]}}